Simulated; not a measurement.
{"formula": "Pd4Au5", "space_group": "Immm", "property": "Mössbauer parameters", "of": {"nucleus": "197Au"}, "method": {"name": "r²SCAN", "program": "dft", "known_error": "Those of linear gold(I) were 11 to 38% too small, and those of square-planar gold(III) up to 1.9 mm/s off, most of all where the measured one is near zero."}, "notes": ["Spin–orbit coupling is left out, which can move the gradients at and beside Au. In our tests it moved some heavy elements' by next to nothing, and Bi's in Bi₂Se₃ by over half."], "caution": "Some of these results are doubtful; see the notes after them.", "values": {"sites": {"Au1": {"isomer_shift_mm_per_s": null, "quadrupole_splitting_mm_per_s": 0.03}, "Au2": {"isomer_shift_mm_per_s": null, "quadrupole_splitting_mm_per_s": -0.13, "Vzz_1e21_V_per_m2": -1.26, "asymmetry": 0.18, "Vzz_axis": "along c"}, "Au3": {"isomer_shift_mm_per_s": null, "quadrupole_splitting_mm_per_s": -0.23, "Vzz_1e21_V_per_m2": -2.17, "asymmetry": 0.28, "Vzz_axis": "along b (towards a neighbouring Pd)"}}}, "structure": {"cell": {"a": 2.873, "b": 8.562, "c": 11.944}, "sites": [["Pd", "8l", 0, 0.3323, 0.3329], ["Au", "2a", 0, 0, 0], ["Au", "4g", 0, 0.3311, 0], ["Au", "4i", 0, 0, 0.3278]], "relaxed_in": "r²SCAN", "starting_structure": "a calculated one from the Alexandria database"}, "ground_state": {"method": "r²SCAN", "program": "dft", "energy_above_hull_meV_per_atom": 22, "magnetic_order": "none"}, "notes_on_the_results": {"notes": ["The parameters are for atoms at rest. Velocities are for the γ ray of 77.3 keV. The splitting has the sign of eQVzz, for the ground level's tabulated quadrupole moment Q of +547 mb (Stone, IAEA, INDC(NDS)-0833, 2021). A site's number counts its element's sites in the structure's order.", "At Au1 the isomer shift comes out as +0.24 mm/s.", "At Au1, a coarser mesh of k-points changes the quadrupole splitting by 0.02 mm/s.", "So its gradient, in 10²¹ V/m², isn't given as a value: Vzz = +0.28 along a (towards a neighbouring Au) and η = 0.64.", "At Au2 the isomer shift comes out as −0.31 mm/s.", "At Au2, a coarser mesh of k-points changes the quadrupole splitting by 0.02 mm/s.", "At Au3 the isomer shift comes out as +0.05 mm/s.", "At Au3, a coarser mesh of k-points changes the quadrupole splitting by 0.01 mm/s.", "By Löwdin's projections in the DFT code, Au1's d orbitals hold 9.74 electrons, and dxy + dx²−y² − (dxz + dyz)/2 − dz² is 0.00, with z along the axis of Vzz; Au2's d orbitals hold 9.75 electrons, and dxy + dx²−y² − (dxz + dyz)/2 − dz² is 0.00, with z along the axis of Vzz; Au3's d orbitals hold 9.74 electrons, and dxy + dx²−y² − (dxz + dyz)/2 − dz² is 0.00, with z along the axis of Vzz. These counts move charge from anions to cations, so they compare only between sites with like neighbours, and to about 0.03 electron. A positive imbalance makes Vzz more positive, but uneven p orbitals, which aren't counted, often outweigh it.", "The isomer shift is against a source in Pt, from the density at the nucleus by a straight line that is fitted to the measured shifts of 12 sites. It misses those by nearly a fifth of their range, so the shift isn't given as a value.", "The remaining notes are on the crystal's structure and ground state.", "Another structure of this formula, one from OQMD in space group I4/mmm, lies 13 meV per atom below the crystal."]}, "run_times": {"this_property": ["r²SCAN single point with electric field gradients (9 atoms, 3,000 k-points): 48 s on 16 vCPUs (Intel Xeon).", "r²SCAN single point with electric field gradients on a coarser k-mesh as a check (9 atoms, 1,296 k-points): 64 s on 4 vCPUs (Intel Xeon).", "r²SCAN single point (9 atoms, 576 k-points): 49 s on 4 vCPUs (Intel Xeon).", "Together these used 20 vCPU-minutes."]}}